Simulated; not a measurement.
{"formula": "CaYGa", "space_group": "P6_3/mmc", "property": "optical response and colour of a metal", "method": {"name": "r²SCAN", "program": "dft", "known_error": "In our tests on 21 metals, its reflectance near 633 nm missed the measured one by 4 percentage points in the median, but by 19 to 28 in copper, TiN and AuAl₂, and in an earlier test by 38 in VN."}, "notes": ["The spectrum is that of independent particles, without local fields or spin–orbit coupling. The free electrons' damping isn't calculated, but taken as 0.1 eV. The transitions between bands are smeared by 0.1 eV, and their lifetimes, which would smooth peaks and dips, are left out.", "A reflectance is a flat surface's at normal incidence, and the colour is that of its mirror reflection in daylight. They and ε are means over polarisations. The film is free-standing and has that mean ε, and the sunlight is AM1.5G. The sphere is far smaller than the wavelength, and a value for a range is a mean over photon energy. The dip is the lowest clear local minimum from 390 to 750 nm, and its place is only rough."], "caution": "Some of these results are doubtful; see the notes after them.", "structure": {"cell": {"a": 5.173, "c": 6.741}, "sites": [["Ca", "2a", 0, 0, 0], ["Y", "2c", "1/3", "2/3", 0.25], ["Ga", "2d", "1/3", "2/3", 0.75]], "relaxed_in": "r²SCAN", "starting_structure": "a calculated one from the Alexandria database"}, "values": {"unscreened_plasma_energy_of_free_electrons_eV": null, "polarisation_of_plasmon_and_onset": "none, as they are those of the mean ε", "lowest_plasmon_eV": null, "interband_onset_eV": null, "reflectance_percent": {"450 nm": 43, "550 nm": 57, "633 nm": 55, "650 nm": 55}, "permittivity_at_633_nm": {"ε1": -1.4, "ε2": 20}, "dip_in_reflectance": {"wavelength_nm": 450, "reflectance_percent": 43}, "interband_ε2": {"0.5 eV": 18, "0.75 eV": 23, "1 eV": 27, "1.25 eV": 27, "1.5 eV": 39, "2 eV": 20, "3 eV": 12, "5 eV": 7.2}, "plasmonic_quality_−ε1/ε2_at_633_nm": 0.07, "colour_CIELAB": {"L*": 79, "a*": 0, "b*": 12, "C*": 12}, "sunlight_absorbed_by_an_opaque_piece_percent": 46, "daylight_through_a_10_nm_film_percent": 30, "width_of_hyperbolic_range_eV": 0.0, "absorption_of_a_small_sphere_in_water_um2_per_um3": {"400 to 700 nm": 19, "700 to 1350 nm": 4.0}, "mean_interband_ε2_from_800_to_2500_nm": 27}, "ground_state": {"method": "r²SCAN", "program": "dft", "energy_above_hull_meV_per_atom": 34, "magnetic_order": "none"}, "notes_on_the_results": {"notes": ["In this method it is a semimetal, whose few free carriers depend on how the Fermi level is smeared. Their plasma energy comes out about 1.5 eV (1.3 across c and 1.7 along c), which is too rough to count as a value, and the plasmon gets none either.", "Up to 8 eV, the mean ε₂ of the transitions between bands has local peaks of 40 at 1.5 eV and 6.4 at 6.2 eV. It is already over 1 at 0.3 eV, the lowest energy that is looked at, so no onset is given.", "At 633 nm, by axis, ε is −3.4 + 20i across c and 2.5 + 19i along c. Depending on the polarisation, it reflects 57% across c and 51% along c, a contrast of 6 points.", "The absorption of a small sphere of it in water has no strong, clear peak between 0.5 and 5 eV, but rises to 69 μm² per μm³ by 5 eV. The sphere's plasmon needs ε₁ near −3.5 and a small ε₂.", "From 3.42 eV to 3.97 eV, ε₁ is negative for one polarisation and positive for another, and that is the widest of several such stretches. But to count as hyperbolic it has to be larger in size than ε₂ in both, and no such range is 0.05 eV wide. Within that stretch it comes nearest at 3.64 eV, where ε is −3.8 + 8.2i across c and 2.6 + 8.1i along c.", "The remaining notes are on the crystal's structure and ground state.", "Another structure of this formula, one from Alexandria in space group Pnma, lies 13 meV per atom below the crystal."]}, "run_times": {"this_property": ["r²SCAN single point with independent-particle optics (6 atoms, 567 k-points, 99 bands, k·p interpolation between the k-points): 33 s on 4 vCPUs (AMD EPYC)."]}}